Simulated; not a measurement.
{"property": "XPS core-level shifts at a defect", "host": "4H-SiC", "formula": "SiC", "space_group": "P6_3mc", "defect": "Cl on a site of C next to an interstitial H", "symbol": "Cl_C–H_i(+2)", "charge": 2, "series": ["Core-level shifts of Cl in 4H-SiC", "Core-level shifts of the host's atoms around a guest on a site of C next to an interstitial H in 4H-SiC"], "method": "Every value is calculated by DFT, and not measured, in the plane-wave PAW program VASP 6.6.1. The cell has 160 sites, on a lattice from r²SCAN in our DFT code, with one mean-value k-point, a cutoff of 410 eV and the PAW files C, Cl_GW, H and Si_GW. The start is the lowest state of this charge in an earlier search of many sites, shapes and spins, in r²SCAN and HSE06. Its relaxation is in the meta-GGA r²SCAN, as a closed shell. That state's bonds, charges and core levels are used to choose at most three atoms, within 5.5 Å of the defect. On that structure, r²SCAN, the screened hybrid HSE06 and the GGA PBEsol give each one's binding energy as the difference of two total energies (ΔSCF), without and with a whole core hole. Its electron leaves the cell, the valence electrons relax, and the atoms and the other core electrons are held. The hole has no spin, and there is no spin–orbit coupling. Such an energy holds a constant of the PAW file, so only its shift is given, from a reference in the same supercell. Our own code aligns each cell with the perfect one by its far atoms' core levels, and takes out the potential of a charged defect's images, as Kumagai and Oba's point charges (Phys. Rev. B 89, 195205) in the crystal's calculated static permittivity. Bader charges are from critic2, with the smooth valence density summed in the whole density's basins, so they can differ from all-electron ones. The warm-ups start from neutral atoms' density, which in a charged cell draws a harmless warning from VASP's mixer (BRMIX).", "definitions": "A positive shift is to a higher binding energy. It's that between two peaks of one sample, with one Fermi level, in the limit of few defects. A defect that moves the Fermi level also moves all the peaks together, which isn't counted. A charged defect's own potential is counted, with no screening by free carriers or by a nearby defect of the other sign. The initial-state part is from the Kohn–Sham core level in the ground state, and the screening part is the rest, which is negative where the electrons screen the hole better than at the reference. The final state is the one that an SCF with a closed shell reached, and there are no satellites, widths or intensities. Few atoms lie beside a dilute defect, so a shift doesn't show that its peak could be seen. A small v is a vacancy.", "lab_check": "This method missed its lab check, whose mark was a mean miss of 25%. On 36 shifts of a host's atom with one or two known bonds changed, r²SCAN's mean miss was 0.63 eV, or 56% of the measured shifts' mean size (59% in HSE06 and 52% in PBEsol). Of the 34 that were measured at 0.3 eV or more, it gave 33 the right sign and 1 almost no shift, but it gave the smaller shift of Si–H in silicon the wrong sign. All are lines of O, C, Si, Ge or As, so no metal's line was checked, and none was measured at a lone defect in a bulk crystal. They are of the same bond at a surface, at an interface or in a film, where its strain, screening and charge differ. Our shift was too large in 13 of the 14 where our defect was charged (mostly O–H), and too small in 15 of the 22 where it was neutral. On 6 shifts between two forms of a guest, mostly in heavily doped or implanted samples, r²SCAN's mean miss was 2.55 eV (89%), with every sign right. Most of that miss is from two shifts in SiO₂ between forms of opposite charge, which it made about 2.5 times too large.", "known_error": "In our tests in r²SCAN, a cell about twice as large moved 35 shifts at 16 charged defects by a mean 0.02 eV (1.5% of their mean size) and at most 0.08, and 12 shifts at 6 neutral ones by a mean 0.04 eV (6%) and at most 0.15, at a deep defect in silicon. A cutoff of 600 eV with harder PAW files for the light elements moved 20 shifts by a mean 0.01 eV (0.7%). Like atoms' core levels in the perfect cells differ by up to 0.04 eV, and mostly by under 0.01, so a shift of under 0.1 eV means little. Searching 61 defects again, with three times the random moves, found a lower state at 7 of their 183 stable charges (4%).", "notes": ["H has no core level.", "In our tests on a few gas molecules, the frozen core of this PAW file for Si made Si 2p shifts about 10% larger than all-electron ΔSCF's in PySCF with bonds to F or Cl, and about 20% with bonds to O."], "lines": [{"line": "Cl 2p", "atom": "Cl2", "which": "the defect's own Cl", "neighbours_in_r²SCAN": "4 Si at 2.25 to 2.49 Å", "Bader_charge_in_r²SCAN_e": -0.91, "against": "the line of Cl_C(+3) in the same crystal", "shift_eV": {"r²SCAN": -0.67, "HSE06": -0.68, "PBEsol": -0.65}, "agreement_between_methods": "The three methods agree on the sign. They span 0.03 eV, or 5% of their mean size.", "parts_in_r²SCAN_eV": {"initial_state": -0.71, "screening": 0.04}, "alignment_and_images_included_in_r²SCAN_eV": -0.36, "reference_sites_in_r²SCAN": [{"neighbours": "4 Si at 2.28 to 2.38 Å", "Bader_charge_e": -0.92}]}, {"line": "Si 2p", "atom": "Si3", "which": "the Si whose bonds the defect changes most, or one of several such, which is on or near a site of its own, 1.5 Å from the nearest part of the defect", "neighbours_in_r²SCAN": "1 H at 1.46 Å, 3 C at 1.84 to 1.85 Å, 1 Cl at 2.49 Å and 2 Si at 2.62 to 2.63 Å", "Bader_charge_in_r²SCAN_e": 2.71, "against": "the line of Si on the same kind of site in the perfect crystal", "shift_eV": {"r²SCAN": 0.44, "HSE06": 0.44, "PBEsol": 0.41}, "shift_from_the_mean_line_of_all_its_sites_eV": {"r²SCAN": 0.45, "HSE06": 0.46, "PBEsol": 0.43}, "agreement_between_methods": "The three methods agree on the sign. They span 0.03 eV, or 7% of their mean size.", "parts_in_r²SCAN_eV": {"initial_state": 0.5, "screening": -0.06}, "alignment_and_images_included_in_r²SCAN_eV": 0.72, "reference_sites_in_r²SCAN": [{"share": 0.5, "neighbours": "4 C at 1.88 to 1.89 Å", "Bader_charge_e": 2.74, "shift_from_the_mean_eV": -0.02}, {"is_this_atom's": true, "share": 0.5, "neighbours": "4 C at 1.89 to 1.90 Å", "Bader_charge_e": 2.73, "shift_from_the_mean_eV": 0.02}]}, {"line": "C 1s", "atom": "C20", "which": "of the C at and around the defect, the one with the largest initial-state shift, which is on or near a site of its own, 3.2 Å from the nearest part of the defect", "neighbours_in_r²SCAN": "4 Si at 1.83 to 1.90 Å", "Bader_charge_in_r²SCAN_e": -2.72, "against": "the line of C on the same kind of site in the perfect crystal", "shift_eV": {"r²SCAN": 1.01, "HSE06": 1.02, "PBEsol": 0.98}, "shift_from_the_mean_line_of_all_its_sites_eV": {"r²SCAN": 0.99, "HSE06": 0.99, "PBEsol": 0.95}, "agreement_between_methods": "The three methods agree on the sign. They span 0.04 eV, or 4% of their mean size.", "parts_in_r²SCAN_eV": {"initial_state": 1.02, "screening": -0.01}, "alignment_and_images_included_in_r²SCAN_eV": 0.67, "reference_sites_in_r²SCAN": [{"is_this_atom's": true, "share": 0.5, "neighbours": "4 Si at 1.88 to 1.90 Å", "Bader_charge_e": -2.73, "shift_from_the_mean_eV": -0.03}, {"share": 0.5, "neighbours": "4 Si at 1.89 Å", "Bader_charge_e": -2.73, "shift_from_the_mean_eV": 0.03}]}], "structure_in_r²SCAN": {"shape": "One H lies between the sites, with 1 Si at 1.46 Å. One Cl lies on a 4-fold site of C, with 4 Si at 2.25 to 2.49 Å. Those two atoms are 3.95 Å apart. The site of C that holds Cl is of kind 2 of 2, which has 4 Si at 1.89 Å in the perfect crystal.", "largest_force_eV_per_Å": 0.03, "triplet_above_the_closed_shell_at_this_structure_and_k_point_eV": 2.75, "nearest_and_most_shifted_atoms": {"columns": "atom, x, y and z (Å from the defect's middle), Bader charge (e), and initial-state shift (eV; C 1s, Cl 2p and Si 2p) from its own site in the perfect crystal, or for one of the defect's own atoms from its reference", "rows": ["H1 -0.001 1.846 0.710 -0.75 –", "Cl2 0.001 -1.846 -0.709 -0.91 -0.71", "Si3 0.001 0.490 0.159 +2.71 +0.50", "Si4 -1.528 2.611 -0.025 +2.73 +0.61", "Si5 1.538 2.622 -0.028 +2.73 +0.59", "C6 1.562 2.610 1.881 -2.69 +0.53", "C7 -1.563 2.608 1.884 -2.69 +0.53", "C8 0.000 3.525 -0.695 -2.71 +0.35", "Si9 1.825 -2.904 0.080 +2.71 +1.63", "Si10 -1.823 -2.906 0.077 +2.71 +1.65", "C11 0.001 -0.083 1.913 -2.70 +0.81", "Si12 0.002 -1.854 -3.018 +2.72 +1.68", "C13 1.599 0.825 -0.699 -2.72 +0.63", "C14 -1.595 0.819 -0.704 -2.72 +0.63", "Si15 0.000 3.491 2.495 +2.73 +0.47", "Si16 -1.557 0.828 2.525 +2.73 +0.61", "C17 3.106 -1.850 -0.668 -2.73 +0.97", "C18 -3.104 -1.855 -0.672 -2.73 +0.99", "C19 -1.547 -4.542 -0.671 -2.73 +0.99", "C20 -1.554 -2.754 1.878 -2.72 +1.02", "C21 1.557 -2.750 1.879 -2.72 +1.00"]}, "references": {"Cl_C(+3)": "One Cl lies on a 4-fold site of C, with 4 Si at 2.28 to 2.38 Å. The site of C that holds Cl is of kind 2 of 2, which has 4 Si at 1.89 Å in the perfect crystal."}, "primitive_cell_Å": ["3.0779 0.0000 0.0000", "-1.5390 2.6655 0.0000", "0.0000 0.0000 10.0772"], "supercell_matrix": [[0, 4, 0], [2, -1, -1], [-5, -2, 0]], "nearest_image_Å": 12.3}, "run_times": ["r²SCAN relaxation in VASP, with core levels and a triplet's single point, 2 runs (160 to 161 atoms): 345 to 743 s each on 16 vCPUs (AMD EPYC).", "r²SCAN relaxation of the perfect cell in VASP, with core levels and Bader charges (160 atoms): 369 s on 16 vCPUs (AMD EPYC).", "r²SCAN single point in VASP, and its Bader charges in critic2, 3 runs (160 to 161 atoms): 157 to 294 s each on 16 vCPUs (AMD EPYC).", "r²SCAN single points without a core hole and with each, in VASP, from a semilocal warm-up, 4 runs (160 to 161 atoms): 379 to 786 s each on 16 vCPUs (AMD EPYC).", "HSE06 single point without a core hole, in VASP, from a semilocal warm-up, 3 runs (160 to 161 atoms): 563 to 722 s each on 16 vCPUs (AMD EPYC).", "HSE06 single point with a core hole, in VASP, from a semilocal warm-up, 8 runs (160 to 161 atoms): 397 to 846 s each on 16 vCPUs (AMD EPYC, Intel Xeon).", "PBEsol single points without a core hole and with each, in VASP, from a semilocal warm-up, 4 runs (160 to 161 atoms): 153 to 498 s each on 16 vCPUs (AMD EPYC).", "PBEsol single point without a core hole, in VASP, from a semilocal warm-up (160 atoms): 72 s on 16 vCPUs (AMD EPYC)."]}